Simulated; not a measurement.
{"formula": "Ag6CrF12", "space_group": "R-3", "property": "magnetic moments under pressure", "method": {"name": "r²SCAN, from cells of slightly less and more volume with the shape and atoms relaxed, at 0 K", "program": "dft", "known_error": "In our tests of r²SCAN on three strongly magnetic metals, the net moment's fall with pressure was within 12% of the measured one in two of them, but three times too small in YFe₂, and in 29 crystals whose d ln m/d ln V was 1 or more, another meta-GGA found no magnetic order in half, and typically differed by a factor of two in the rest."}, "notes": ["The remaining notes are on the crystal's structure and ground state.", "Without a U, r²SCAN can turn an insulating oxide or halide with moments into a metal.", "r²SCAN can give a metal moments that are too large, or that the real one lacks, and can choose the wrong order."], "caution": "The crystal's structure or ground state is in some doubt; see the notes after the results.", "structure": {"cell": {"a": 9.935, "c": 9.559}, "sites": [["Ag", "18f", 0.0439, 0.2529, 0.6555], ["Cr", "3a", 0, 0, 0], ["F", "18f", 0.02, 0.2286, 0.3974], ["F", "18f", 0.0451, 0.176, 0.8921]], "relaxed_in": "r²SCAN", "starting_structure": "a calculated one from the Alexandria database"}, "values": {"log_moment_slope_with_log_volume": -0.42, "hydrostatic_bulk_modulus_GPa": 66.9}, "ground_state": {"method": "r²SCAN", "program": "dft", "energy_above_hull_meV_per_atom": 0, "magnetic_order": "ferrimagnetic"}, "notes_on_the_results": {"notes": ["With 2% less and more volume (steps of 0.02 in ln V), and the shape and atoms relaxed, in the same magnetic order, the pressure changes by +1.40 and −1.28 GPa, which is a bulk modulus of 66.9 GPa. Each 1% of volume changes a by 0.36% and c by 0.27%.", "The integral of the spin density's size, which is 0.29 μB per atom, changes by +0.81% when squeezed and by −0.88% when stretched, so d ln m/d ln V is −0.42.", "The remaining notes are on the crystal's structure and ground state.", "A non-collinear magnetic order, of which none was calculated, is likely to be lower."]}, "run_times": {"this_property": ["r²SCAN relaxation in a fixed cell, 7 runs (19 atoms, 325 k-points, spin-polarised): from 29 s (1 step) to 1.7 min (5 steps) on 16 vCPUs (AMD EPYC), summing to 7.0 min."]}}